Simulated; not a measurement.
{"formula": "Am5As2O10Cl", "space_group": "C2/m", "property": "band gap", "method": {"name": "HSE06, without phonons or spin–orbit coupling", "program": "our DFT code", "known_error": "We have no test on such magnets, and in our tests on four magnetic dioxides of actinides HSE06 missed the measured gap by 0.3 eV on average."}, "notes": ["Whether the gap is direct is judged in the zone of the magnetic cell, which is twice as large as the crystal's primitive cell and folds its bands.", "With americium this gap may depend on the code: in our one test, of its diiodide, VASP's was 0.4 eV narrower than our DFT code's.", "HSE06 with spin–orbit coupling isn't set up here for magnets.", "Spin–orbit coupling, which is left out, splits a partly filled f shell, and may change this gap markedly.", "The remaining notes are on the crystal's structure and ground state.", "Nearly all the compounds of Am from which the hull is built are copies of like elements' compounds, so a missing competing phase is likelier than usual.", "A partly filled 5f shell has several states in r²SCAN, and a calculation can end in one that is up to 0.1 eV per atom above the lowest, with another gap and another ranking of the magnetic orders. In our tests against measurement, r²SCAN bound trivalent americium too weakly, by about 0.8 eV for each Am atom, and tetravalent by 0.4. So it can make americium divalent where it really isn't.", "The ground state's moments on americium are the spins alone, without the orbital moments that spin–orbit coupling brings. In trivalent americium, the usual kind, the orbital moment cancels the spin, so americium may really have no moment.", "r²SCAN puts the filled 5f levels of americium too high and the empty ones too low, so the real gap may be much wider than r²SCAN's, as it was by 1.5 to 2 eV in our tests of three dioxides.", "The ground state's band edges weren't searched for again with spin–orbit coupling, so its gap with that may be too wide. The ground state's two gaps alone don't show whether spin–orbit coupling has inverted the bands.", "r²SCAN can choose the wrong magnetic order, or give one to a crystal that really has none."], "structure": {"cell": {"a": 12.445, "b": 5.609, "c": 9.016, "beta": 116.75}, "sites": [["Am", "2a", 0, 0, 0], ["Am", "4i", 0.2498, 0, 0.864], ["Am", "4i", 0.4985, 0, 0.2919], ["As", "4i", 0.2141, 0, 0.3909], ["O", "4i", 0.3565, 0, 0.3943], ["O", "8j", 0.1213, 0.252, 0.9165], ["O", "8j", 0.1403, 0.2362, 0.245], ["Cl", "2c", 0, 0, 0.5]], "relaxed_in": "r²SCAN", "starting_structure": "a guess, made by putting other elements into another crystal's structure, with its cell estimated from like compounds, by learned potentials and a fit to DFT's volumes"}, "values": {"band_gap_eV": 2.61, "gap_type": "indirect", "least_direct_gap_eV": 2.71, "band_gap_with_spin_orbit_eV": null}, "ground_state": {"method": "r²SCAN", "program": "our DFT code", "energy_above_hull_meV_per_atom": 1, "band_gap_eV": 0.21, "band_gap_with_spin_orbit_eV": 0.06, "magnetic_order": "antiferromagnetic"}, "run_times": {"this_property": ["Our DFT code, HSE06 single point with band energies, 2 runs (36 atoms, 16 k-points, bands at 4 k-points, spin-polarised): 12 to 14 min each on 32 vCPUs (Intel Xeon).", "Our DFT code, PBEsol+U single point, 2 runs (36 atoms, 9 k-points, spin-polarised): 58 to 82 s each on 4 vCPUs (Intel Xeon).", "Our DFT code, PBEsol+U search for the lowest filling of the orbitals (36 atoms, 9 k-points, spin-polarised, light settings): 3.8 min on 16 vCPUs (Intel Xeon).", "Together these used 15 vCPU-hours."]}}